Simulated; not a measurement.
{"formula": "ScZn5", "space_group": "C2/m", "property": "orbital make-up of the electronic states", "method": {"name": "r²SCAN, with Löwdin's projections of the states", "program": "our DFT code", "known_error": "In our tests on 61 crystals, our DFT code and VASP agreed within 0.05 eV on a centre and 1 point on a share nine times in ten, but another choice of orbitals often changes a share by 10 to 60% of itself, and typically moves a centre by 0.1 eV, or by 0.3 for an early metal's d and 0.7 for a metal's p."}, "notes": ["Our DFT code projects the states on free atoms' orbitals, made orthogonal by Löwdin's method, and our own script averages over energy, so counts and shares are approximate.", "A shell's centre is the mean energy of the middle 80% of its filled states, over all its element's atoms, and its marks are the means around their 10% and 90% points. Its count includes its share of the bonds, so a formally empty shell has one too.", "In our tests against measurement (in arXiv:1505.05245 and arXiv:2007.11150), r²SCAN put the d states of Zn and Cd 1.6 to 3.2 eV too high.", "Energies are from the Fermi level, and states are counted down to −17 eV. A shell may have gaps between its marks, so its centre is a mean and needn't be a level. Weight in a distant band can pull a mark far out, and the centre too.", "Densities of states are of both spins, and are converged to about 5%, except beside narrow peaks and in dips. Those at the Fermi level are averaged over about 0.1 eV, so beside a steep edge they take in its tail.", "The d shell of Sc is wide enough to take in part of the neighbours' states, so its weight in the filled states and at the Fermi level can be too high."], "caution": "Some of these results are doubtful; see the notes after them.", "values": {"filled_shells": {"Sc 3d": {"electrons_per_atom": 2.5, "centre_eV": -1.8, "lower_mark_eV": -5.7, "upper_mark_eV": -0.2}, "Zn 3d": {"electrons_per_atom": 10.0, "centre_eV": -7.59, "lower_mark_eV": -8.2, "upper_mark_eV": -7.1}}, "states_at_the_fermi_level_per_eV_per_atom": 0.33, "mean_states_per_eV_per_atom_in_ranges_from_the_fermi_level": {"−1.5 to 0 eV": 0.39, "−0.3 to 0 eV": 0.37, "0 to 0.3 eV": 0.34, "0 to 1.5 eV": 0.3}, "shares_at_the_fermi_level_percent": {"Sc 3d": 46, "Zn 3d": 2, "the rest": 52}, "states_at_the_fermi_level_per_eV_per_atom_of_its_element": {"Sc 3d": 0.92, "Zn 3d": 0.008}}, "structure": {"cell": {"a": 7.689, "b": 4.262, "c": 5.797, "beta": 97.32}, "sites": [["Sc", "2a", 0, 0, 0], ["Zn", "2c", 0, 0, 0.5], ["Zn", "4i", 0.3097, 0, 0.7435], ["Zn", "4i", 0.3631, 0, 0.2565]], "relaxed_in": "r²SCAN", "starting_structure": "a calculated one from the Alexandria database"}, "ground_state": {"method": "r²SCAN", "program": "our DFT code", "energy_above_hull_meV_per_atom": 39, "magnetic_order": "none"}, "notes_on_the_results": {"notes": ["Within 1.5 eV of the Fermi level the density of states, per eV and atom and averaged over about 0.1 eV, is highest (0.41) at −0.55 eV. Within 1.5 eV of the Fermi level it is lowest (0.25) at +1.00 eV.", "The rest of the states lies in shells that aren't named, such as most elements' outer s, or in no orbital, as between the atoms. At the Fermi level it is so large that the named shells are a poor description. Most metals' empty p shells aren't projected on, so their neighbours' counts and shares take in part of that weight.", "The remaining notes are on the crystal's structure and ground state.", "Another structure of this formula, one built by analogy with a form of LuZn₅, in space group P6_3/mmc, lies 21 meV per atom below the crystal."]}, "run_times": {"this_property": ["Our DFT code, r²SCAN single point with density of states (6 atoms, 600 k-points, 3,888-point k-mesh for the density of states): 26 s on 16 vCPUs (AMD EPYC)."]}}